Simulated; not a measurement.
{"formula": "Cs2MnSnTe4", "space_group": "Fddd", "property": "band gap", "method": {"name": "HSE06, without phonons or spin–orbit coupling, but for the values that name the coupling", "program": "dft", "known_error": "In our tests on eight chalcogenides of divalent manganese, HSE06 missed the measured gap by 0.3 eV on average, and was about 1 eV too narrow in the one oxide."}, "notes": ["Whether the gap is direct is judged in the zone of the magnetic cell, which is twice as large as the crystal's primitive cell and folds its bands.", "That is with the moments along c, and is only an estimate, since a magnet's band edges may be other states in the two methods.", "The remaining notes are on the crystal's structure and ground state.", "r²SCAN+rVV10 can choose the wrong magnetic order, or give one to a crystal that really has none."], "structure": {"origin_choice": 2, "cell": {"a": 6.768, "b": 14.936, "c": 25.973}, "sites": [["Cs", "16g", 0.125, 0.125, 0.4403], ["Mn", "8a", 0.125, 0.125, 0.125], ["Sn", "8b", 0.125, 0.125, 0.625], ["Te", "32h", 0.1241, 0.2751, 0.9363]], "relaxed_in": "r²SCAN+rVV10", "starting_structure": "a measured one from the Crystallography Open Database"}, "values": {"band_gap_eV": 1.67, "gap_type": "direct", "least_direct_gap_eV": 1.67, "band_gap_with_spin_orbit_eV": 1.58}, "ground_state": {"method": "r²SCAN+rVV10", "program": "dft", "energy_above_hull_meV_per_atom": 4, "band_gap_eV": 1.16, "band_gap_with_spin_orbit_eV": 1.07, "magnetic_order": "antiferromagnetic"}, "notes_on_the_results": {"notes": ["The gap with spin–orbit coupling is HSE06's, less the 0.09 eV that the coupling takes from the gap in r²SCAN+rVV10 on this structure."]}, "run_times": {"this_property": ["HSE06 single point with band energies (32 atoms, 4 k-points, bands at 7 k-points, spin-polarised): 3.7 min on 32 vCPUs (AMD EPYC)."]}}